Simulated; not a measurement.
{"molecule": "NMe2Pr", "what": "The cross section and rate for the ionisation of N,N-dimethylpropylamine by electrons, with its polarisability, in the gas", "formula": "C5H13N", "smiles": "CCCN(C)C", "about": "Each species is calculated as one molecule in vacuum, in its lowest form found. Molecules are chosen to fill series, and some have never been made.", "method": {"structure": "The lowest form found of the neutral, a singlet, from starts that the learned potential OrbMol-v2 proposed. It was relaxed in ωB97X-D3(BJ), in PySCF.", "cross_section": "The binary-encounter-Bethe (BEB) model of Kim and Rudd (Phys. Rev. A 50, 3954), a formula with no fitted constant, on the binding and kinetic energies of Hartree–Fock orbitals from PySCF 2.15.1. Those are in def2-TZVP. The level with the largest share (100%) of the orbital that ωB97X-D3(BJ)'s ion lacks is moved to ωB97M-V's vertical ionisation energy, as is any that lies above that, and the others keep Hartree–Fock's energies, which are often too deep. The rates depend strongly on those levels, so they're rougher than the peak. It's the total over all the ions that a collision gives, but leaves out excitation followed by autoionisation. Orbitals of like energies are listed together.", "on_G₀W₀'s_levels": "The same sum, on ωB97X-D3(BJ)'s orbitals in that basis, with their binding energies from PySCF's G₀W₀ (density-fitted, by analytic continuation), and with no level moved. Each estimates a band of the photoelectron spectrum, without spin–orbit coupling, though beyond about 20 eV a real band often breaks up into satellites. Levels that DFT puts deeper than 40 eV only keep DFT's energies, and are marked so. A level's make-up is Löwdin's, in the free atoms' orbitals.", "dipole_and_polarisability": "ωB97M-V without its VV10 term, in PySCF, with all electrons in x2c-TZVPPall and diffuse functions. The polarisability is the electronic part alone, from the dipole in small static fields."}, "checks_against_measurements": ["On 13 measured peak cross sections of main-group molecules (etchants, CO2 and halides of Si, Ga, Ge and Sn), BEB on Hartree–Fock's levels is off by a mean of 1.54 Å² (20.6%), and it misses the limits that were set beforehand (20% in values, 50% in their differences, and 85% of those with the right sign). Its mean signed error is -9.8%, and its largest is 3.71 Å². Its differences between related molecules are 38% off, and 10 of the 11 that are clearly not zero have the right sign. On those 13, BEB on G₀W₀'s levels is off by 22.7%, and misses the limits too. On 7 more (alcohols, oxides of nitrogen and C2H2), which are too few to judge, the two are off by 12.5% and 20.6%, or 16.1% and 19.5% with a rough value for SiMe4.", "The rates, and the cross sections away from the peak, aren't checked.", "On 240 measured photoelectron bands up to 20 eV, of 50 small closed-shell molecules with no metal (matched in order), G₀W₀ is off by a mean of 0.24 eV (1.6%) and at most 1.0 eV, which passes the limit of 3% that was set beforehand. On 58 measured first bands of closed shells, many with heavy atoms, G₀W₀ is off by a mean of 0.15 eV (1.3%) and at most 0.5 eV, which passes the limit of 3% that was set beforehand. Radicals' aren't checked.", "On 16 measured polarisabilities (of hydrides, halides, three metallocenes and OsO4), ωB97M-V is off by a mean of 0.31 Å³ (3.6%), which passes the limit of 6% that was set beforehand, as do its trends. Its mean signed error is -2.2%, and its largest is 0.93 Å³. Its differences between related molecules are 11% off, and 23 of the 23 that are clearly not zero have the right sign."], "vertical_ionisation_energy_eV": {"ωB97M-V": 8.28, "PBE0-D3(BJ)": 8.11, "r²SCAN-D4": 8.01, "B2GP-PLYP-D3(BJ)": 8.26, "CCSD(T)": 8.36}, "Hartree–Fock_orbitals_[binding_eV,kinetic_eV,electrons]": [[9.6, 43.3, 2, "moved to the ionisation energy"], [12.6, 33.3, 4], [13.1, 33.7, 2], [13.8, 32.1, 4], [14.4, 29.3, 2], [14.7, 27.9, 2], [15.4, 28.8, 2], [15.9, 27.3, 2], [16.7, 31.2, 2], [17.6, 26.8, 4], [20.8, 35.8, 2], [22.8, 36.4, 2], [25.5, 36.7, 4], [28.3, 36.0, 2], [33.3, 45.8, 2], [305.6, 435.9, 10], [422.9, 601.9, 2]], "BEB_cross_section_Å²": {"10 eV": 0.296, "12 eV": 0.632, "15 eV": 1.73, "20 eV": 5.05, "30 eV": 10.3, "50 eV": 14.8, "70 eV": 15.9, "100 eV": 15.6, "200 eV": 12.4, "500 eV": 7.26, "1000 eV": 4.4}, "its_peak": {"eV": 76, "Å²": 15.9}, "BEB_rate_coefficient_for_Maxwellian_electrons_m³_per_s": {"kT = 2 eV": {"value": 4e-16, "with_the_methods'_highest_and_lowest_ionisation_energies": [3.9e-16, 4.6e-16]}, "kT = 3 eV": {"value": 2.9e-15, "with_the_methods'_highest_and_lowest_ionisation_energies": [2.8e-15, 3.1e-15]}, "kT = 5 eV": {"value": 1.9e-14, "with_the_methods'_highest_and_lowest_ionisation_energies": [1.9e-14, 2e-14]}, "kT = 10 eV": {"value": 1e-13, "with_the_methods'_highest_and_lowest_ionisation_energies": [1e-13, 1e-13]}}, "on_G₀W₀'s_levels": {"G₀W₀_levels_[binding_eV,kinetic_eV,electrons,make-up]": [[8.5, 44.4, 2, "66% N 2p, 22% H 1s"], [11.9, 33.7, 4, "56% C 2p, 36% H 1s"], [12.4, 34.1, 2, "69% C 2p, 25% H 1s"], [13.1, 32.9, 4, "55% C 2p, 34% H 1s"], [13.6, 30.2, 2, "58% C 2p, 34% H 1s"], [13.9, 28.7, 2, "61% C 2p, 34% H 1s"], [14.5, 29.5, 2, "62% C 2p, 28% H 1s"], [14.9, 27.9, 2, "60% C 2p, 30% H 1s"], [15.6, 32.1, 2, "56% C 2p, 20% H 1s"], [16.3, 27.1, 4, "56% C 2p, 23% H 1s"], [18.8, 36.7, 2, "34% H 1s, 31% C 2p"], [20.5, 37.3, 2, "32% H 1s, 31% C 2s"], [22.4, 38.0, 2, "47% C 2s, 28% H 1s"], [22.9, 37.6, 2, "47% C 2s, 30% H 1s"], [24.7, 36.9, 2, "59% C 2s, 23% H 1s"], [28.5, 46.5, 2, "40% N 2s, 29% C 2s"], [279.6, 435.5, 10, "99% C 1s", "DFT's"], [391.8, 601.4, 2, "100% N 1s", "DFT's"]], "BEB_cross_section_Å²": {"10 eV": 0.229, "12 eV": 0.551, "15 eV": 2.11, "20 eV": 5.99, "30 eV": 11.8, "50 eV": 16.5, "70 eV": 17.5, "100 eV": 17.0, "200 eV": 13.4, "500 eV": 7.84, "1000 eV": 4.74}, "its_peak": {"eV": 74, "Å²": 17.5}, "BEB_rate_coefficient_for_Maxwellian_electrons_m³_per_s": {"kT = 2 eV": 4.1e-16, "kT = 3 eV": 3.2e-15, "kT = 5 eV": 2.2e-14, "kT = 10 eV": 1.2e-13}, "agreement": "Its first level, at 8.54 eV, is 3% above ωB97M-V's vertical ionisation energy. Its peak is 10% above that on Hartree–Fock's levels, and its rate at kT = 3 eV is 11% above theirs."}, "in_ωB97M-V": {"dipole_moment_D": 0.54, "mean_polarisability_Å³": 11.3}, "atoms_in_ωB97X-D3(BJ)_Å": "C 0.000 0.000 0.000; C -0.677 -0.027 -1.369; C -1.898 -0.947 -1.425; N -2.916 -0.646 -0.423; C -3.928 -1.687 -0.383; C -3.522 0.659 -0.620; H 0.896 0.640 -0.011; H 0.311 -1.013 0.305; H -0.686 0.376 0.774; H -0.956 0.996 -1.672; H 0.036 -0.377 -2.135; H -2.332 -0.922 -2.451; H -1.564 -1.984 -1.249; H -4.653 -1.475 0.418; H -4.489 -1.778 -1.340; H -3.458 -2.659 -0.170; H -4.282 0.833 0.158; H -4.017 0.756 -1.612; H -2.770 1.455 -0.533", "run_times": ["ωB97X-D3(BJ) relaxations of a neutral species, with its vibrations, and its single points in four functionals and with spin–orbit coupling, and its ions at that structure, its Hartree–Fock orbitals and its dipole in small fields, in PySCF (19 atoms): 454 s on 8 vCPUs (AMD EPYC).", "ωB97X-D3(BJ) single points of a neutral and its cation, with the neutral's Hartree–Fock orbitals and G0W0 levels, in PySCF (19 atoms): 61 s on 4 vCPUs (AMD EPYC)."]}